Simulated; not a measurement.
{"molecule": "Mg(OAc)", "what": "The cross section and rate for the ionisation of (acetato)magnesium by electrons, with its polarisability, in the gas", "formula": "C2H3MgO2", "ligands": {"OAc": "acetato"}, "about": "Each species is calculated as one molecule in vacuum, in its lowest form found. Molecules are chosen to fill series, and some have never been made.", "series": ["The ions of M(OAc), in the gas", "The ions of MgX, in the gas"], "method": {"structure": "The lowest form found of the neutral, a doublet, from starts that the learned potential OrbMol-v2 proposed. It was relaxed in ωB97X-D3(BJ), in PySCF.", "cross_section": "The binary-encounter-Bethe (BEB) model of Kim and Rudd (Phys. Rev. A 50, 3954), a formula with no fitted constant, on the binding and kinetic energies of Hartree–Fock orbitals from PySCF 2.15.1. Those are in def2-TZVP. The level with the largest share (96%) of the orbital that ωB97X-D3(BJ)'s ion lacks is moved to ωB97M-V's vertical ionisation energy, as is any that lies above that, and the others keep Hartree–Fock's energies, which are often too deep. The rates depend strongly on those levels, so they're rougher than the peak. It's the total over all the ions that a collision gives, but leaves out excitation followed by autoionisation. Orbitals of like energies are listed together. Atoms beyond Ne have that basis uncontracted, and SBKJC core potentials, after Huo and Kim (Chem. Phys. Lett. 319, 576). Ionisation from those cores is left out.", "on_G₀W₀'s_levels": "The same sum, on ωB97X-D3(BJ)'s orbitals in that basis, with their binding energies from PySCF's G₀W₀ (density-fitted, by analytic continuation), and with no level moved. Each estimates a band of the photoelectron spectrum, without spin–orbit coupling, though beyond about 20 eV a real band often breaks up into satellites. Levels that DFT puts deeper than 40 eV only keep DFT's energies, and are marked so. A level's make-up is Löwdin's, in the free atoms' orbitals. Each spin has levels of its own, which only roughly stand for the ion's multiplets.", "dipole_and_polarisability": "ωB97M-V without its VV10 term, in PySCF, with all electrons in x2c-TZVPPall and diffuse functions. The polarisability is the electronic part alone, from the dipole in small static fields."}, "checks_against_measurements": ["On 13 measured peak cross sections of main-group molecules (etchants, CO2 and halides of Si, Ga, Ge and Sn), BEB on Hartree–Fock's levels is off by a mean of 1.54 Å² (20.6%), and it misses the limits that were set beforehand (20% in values, 50% in their differences, and 85% of those with the right sign). Its mean signed error is -9.8%, and its largest is 3.71 Å². Its differences between related molecules are 38% off, and 10 of the 11 that are clearly not zero have the right sign. On those 13, BEB on G₀W₀'s levels is off by 22.7%, and misses the limits too. On 7 more (alcohols, oxides of nitrogen and C2H2), which are too few to judge, the two are off by 12.5% and 20.6%, or 16.1% and 19.5% with a rough value for SiMe4.", "The rates, and the cross sections away from the peak, aren't checked.", "On 240 measured photoelectron bands up to 20 eV, of 50 small closed-shell molecules with no metal (matched in order), G₀W₀ is off by a mean of 0.24 eV (1.6%) and at most 1.0 eV, which passes the limit of 3% that was set beforehand. On 58 measured first bands of closed shells, many with heavy atoms, G₀W₀ is off by a mean of 0.15 eV (1.3%) and at most 0.5 eV, which passes the limit of 3% that was set beforehand. Radicals' aren't checked.", "On 16 measured polarisabilities (of hydrides, halides, three metallocenes and OsO4), ωB97M-V is off by a mean of 0.31 Å³ (3.6%), which passes the limit of 6% that was set beforehand, as do its trends. It had no case like this one, so this counts as unchecked."], "vertical_ionisation_energy_eV": {"ωB97M-V": 6.77, "PBE0-D3(BJ)": 6.99, "r²SCAN-D4": 6.94, "B2GP-PLYP-D3(BJ)": 6.91, "CCSD(T)": 6.89}, "Hartree–Fock_orbitals_[binding_eV,kinetic_eV,electrons]": [[7.0, 8.0, 1, "moved to the ionisation energy"], [12.4, 60.4, 2], [12.8, 65.4, 2], [13.3, 52.9, 2], [15.0, 36.3, 2], [15.5, 34.7, 2], [17.4, 36.5, 2], [18.2, 54.7, 2], [18.3, 47.9, 2], [20.7, 58.8, 2], [27.6, 38.7, 2], [35.8, 76.9, 2], [39.2, 66.8, 2], [307.8, 436.0, 4], [559.1, 794.4, 4]], "BEB_cross_section_Å²": {"8 eV": 0.426, "10 eV": 1.05, "12 eV": 1.53, "15 eV": 2.32, "20 eV": 4.03, "30 eV": 6.71, "50 eV": 8.92, "70 eV": 9.44, "100 eV": 9.24, "200 eV": 7.48, "500 eV": 4.48, "1000 eV": 2.74}, "its_peak": {"eV": 76, "Å²": 9.45}, "BEB_rate_coefficient_for_Maxwellian_electrons_m³_per_s": {"kT = 2 eV": {"value": 1.1e-15, "with_the_methods'_highest_and_lowest_ionisation_energies": [9.3e-16, 1.1e-15]}, "kT = 3 eV": {"value": 4.7e-15, "with_the_methods'_highest_and_lowest_ionisation_energies": [4.2e-15, 4.7e-15]}, "kT = 5 eV": {"value": 1.9e-14, "with_the_methods'_highest_and_lowest_ionisation_energies": [1.8e-14, 1.9e-14]}, "kT = 10 eV": {"value": 7.5e-14, "with_the_methods'_highest_and_lowest_ionisation_energies": [7.3e-14, 7.5e-14]}}, "on_G₀W₀'s_levels": {"G₀W₀_levels_[binding_eV,kinetic_eV,electrons,make-up]": [[7.1, 10.1, 1, "76% Mg 3s"], [11.2, 65.1, 4, "98% O 2p"], [12.0, 53.6, 2, "64% O 2p, 21% C 2p"], [14.0, 37.4, 2, "43% C 2p, 29% O 2p"], [14.6, 37.8, 2, "46% C 2p, 29% H 1s"], [16.1, 36.5, 2, "51% C 2p, 34% O 2p"], [16.3, 51.9, 4, "52% O 2p, 27% C 2p"], [18.4, 56.8, 2, "35% O 2p"], [24.3, 39.4, 2, "48% C 2s, 24% H 1s"], [30.2, 78.1, 2, "68% O 2s, 29% C 2p"], [33.3, 67.0, 2, "54% O 2s, 26% C 2s"], [281.5, 435.5, 4, "99% C 1s", "DFT's"], [522.6, 793.8, 4, "100% O 1s", "DFT's"]], "BEB_cross_section_Å²": {"8 eV": 0.25, "10 eV": 0.783, "12 eV": 1.3, "15 eV": 2.39, "20 eV": 4.53, "30 eV": 7.57, "50 eV": 10.1, "70 eV": 10.6, "100 eV": 10.4, "200 eV": 8.36, "500 eV": 4.99, "1000 eV": 3.05}, "its_peak": {"eV": 74, "Å²": 10.6}, "BEB_rate_coefficient_for_Maxwellian_electrons_m³_per_s": {"kT = 2 eV": 8.5e-16, "kT = 3 eV": 4.2e-15, "kT = 5 eV": 1.9e-14, "kT = 10 eV": 8.2e-14}, "agreement": "Its first level, at 7.11 eV, is 5% above ωB97M-V's vertical ionisation energy. Its peak is 13% above that on Hartree–Fock's levels, and its rate at kT = 3 eV is 10% below theirs."}, "in_ωB97M-V": {"dipole_moment_D": 0.48, "mean_polarisability_Å³": 11.9}, "atoms_in_ωB97X-D3(BJ)_Å": "Mg 0.000 0.000 0.000; O 0.133 0.482 -1.975; C 1.370 0.200 -1.905; C 2.251 0.354 -3.113; O 1.863 -0.192 -0.801; H 3.082 -0.348 -3.066; H 1.670 0.222 -4.024; H 2.658 1.369 -3.106", "run_times": ["ωB97X-D3(BJ) relaxations of a neutral species, with its vibrations, and its single points in four functionals and with spin–orbit coupling, and its ions at that structure, its Hartree–Fock orbitals and its dipole in small fields, in PySCF (8 atoms): 596 s on 4 vCPUs (AMD EPYC).", "ωB97X-D3(BJ) single points of a neutral and its cation, with the neutral's Hartree–Fock orbitals and G0W0 levels, in PySCF (8 atoms): 39 s on 4 vCPUs (AMD EPYC)."]}